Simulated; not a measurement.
{"material": "amorphous Hf₆₄La₃₆ oxide", "family": "amorphous high-κ oxides", "design": {"base": "Hf", "second": "La", "second_percent": 36, "third": null, "third_percent": 0, "fourth": null, "fourth_percent": 0, "nitrogen": 0}, "nominal_atomic_percent": {"Hf": 22.7, "La": 12.77, "O": 64.54}, "method": "One cell of this glass, which learned potentials quenched from the melt and DFT then relaxed. One cell's values scatter about the glass's. Springs kept the hot anions from pairing. So fast a quench leaves more disorder than a real glass has, and the composition may really crystallise or unmix. VASP then calculated the cells in r²SCAN+rVV10 at one k-point, without spin. A cell counts as relaxed if no force is over 0.15 eV/Å. A learned potential proposes how the ions follow a strain or a field, and directions in which it slides are pinned. That can leave one cell's modulus a fifth too high. The moduli are Voigt's averages, an upper bound. Neighbours are counted within 1.32 times the cation's usual distance to its three nearest anions, and their means are over the cations. The mean bond length averages each kind of bond's median. The formation energy is from the elements' crystals and molecules, whose runs had their own cutoff and k-meshes, with no correction. The electrons' responses are plain r²SCAN's. The spectrum is of independent electrons on a finer mesh, with the empty bands raised by HSE06's shift. Tauc's line is fitted where α is 30,000 to 200,000 per cm, and no gap is given where it ends well below the cells' lowest transitions. The index is at 633 nm, from ε∞ in a finite field, with that spectrum's dispersion.", "check_against_measurements": {"summary": "Against measurements on dense films and bulk glasses of oxides and oxynitrides, this method's mean error, and its root-mean-square error in a change, were: density 1% low and 5% (45 cases); Young's modulus 18% low and 21% (29 cases); index 1% high and 3% (34 cases); dielectric constant κ 3% low and 37% (76 cases); Tauc gap 13% low and 23% (31 cases, and 1 with no value). Over amorphous materials of all sorts, they were 1% high and 2% for 50 bond lengths, and 1% high and 13% for 53 coordination numbers. No formation energy or thermal conductivity was compared.", "properties": {"density": {"bar": "met", "least_change_taken_as_resolved": "12%"}, "Young's modulus": {"bar": "missed, with an error in a change of 21% (23% among films), against a bar of 11% and 64% for predicting no change", "least_change_taken_as_resolved": "26%"}, "refractive index": {"bar": "missed, with an error in a change of 4.1% among films, against a bar of 3.5% and 19% for predicting no change", "least_change_taken_as_resolved": "7%"}, "dielectric constant κ": {"bar": "missed, with an error in a change of 37% (45% among films), against a bar of 15% and 90% for predicting no change", "least_change_taken_as_resolved": "57%"}, "Tauc gap": {"bar": "missed, with an error in a change of 23%, against a bar of 9% and 39% for predicting no change", "least_change_taken_as_resolved": "26%"}, "mean bond length": {"bar": "missed, with an error in a change of 2.7% among films, against a bar of 2% and 22% for predicting no change", "least_change_taken_as_resolved": "4%"}, "mean coordination number": {"bar": "missed, with an error in a change of 13% (15% among films), against a bar of 10% and 69% for predicting no change", "least_change_taken_as_resolved": "17%"}}}, "known_limit": "In the comparison with measurements, five of nine films with much La or Zr had a calculated κ of 1.6 to 1.8 times the measured one, though two of LaLuO₃ had a third too little. So a rise in κ that comes from adding either may not be real.", "atoms_in_the_cell": {"Hf": 23, "La": 12, "O": 64}, "density_g_per_cm3": 8.603, "youngs_modulus_gpa": 133.807, "mean_coordination": 6.829, "mean_bond_length_angstrom": 2.274, "formation_energy_ev_per_atom": -3.782, "static_dielectric_constant": 26.283, "refractive_index": 2.115, "tauc_gap_ev": 5.442, "bulk_modulus_gpa": 118.391, "shear_modulus_gpa": 51.008, "electronic_dielectric_constant": 4.344, "hse06_gap_between_levels_at_gamma_ev": 5.069, "failures": [], "structure_from_the_learned_potential": {"cubic_cell_side_angstrom": 10.981, "positions_angstrom": {"Hf": [[5.148, 7.733, 1.278], [1.167, 2.241, 10.02], [8.185, 10.731, 2.821], [5.53, 8.616, 9.011], [4.422, 2.583, 10.422], [2.368, 2.612, 2.546], [9.299, 8.277, 5.144], [6.838, 0.249, 10.254], [0.48, 5.069, 4.359], [4.359, 2.785, 5.579], [5.781, 7.405, 5.336], [10.422, 1.988, 5.305], [4.948, 4.905, 3.209], [3.189, 5.678, 10.722], [0.108, 10.687, 0.515], [5.825, 1.952, 2.31], [10.465, 5.729, 10.676], [1.997, 7.808, 5.566], [8.498, 8.403, 10.922], [0.875, 10.551, 3.836], [8.334, 6.508, 7.759], [1.883, 8.148, 9.186], [4.434, 10.402, 4.044]], "La": [[3.392, 10.434, 0.465], [8.755, 2.892, 8.798], [2.569, 0.112, 7.514], [6.811, 0.356, 6.605], [9.763, 2.713, 2.046], [4.77, 5.358, 7.696], [10.036, 10.169, 7.918], [1.175, 7.515, 2.067], [1.055, 4.72, 7.723], [7.649, 4.02, 5.611], [8.298, 6.217, 2.732], [6.866, 5.055, 10.729]], "O": [[7.827, 6.717, 5.439], [4.128, 5.945, 1.567], [6.063, 2.641, 6.648], [0.315, 6.846, 9.213], [9.441, 4.93, 7.295], [2.009, 6.56, 3.88], [8.633, 6.52, 9.782], [5.477, 9.361, 10.942], [3.77, 1.045, 2.965], [2.589, 9.72, 4.658], [0.885, 1.596, 3.565], [0.2, 8.793, 4.553], [1.388, 8.913, 7.317], [6.265, 7.381, 7.447], [9.931, 7.263, 1.043], [0.407, 0.3, 5.785], [4.344, 9.161, 2.447], [5.183, 6.915, 10.181], [6.274, 0.277, 3.466], [4.78, 4.478, 9.92], [6.531, 2.406, 9.98], [8.658, 10.045, 5.965], [7.681, 1.618, 1.667], [3.161, 1.316, 9.52], [4.166, 0.802, 5.765], [9.58, 7.948, 7.139], [3.86, 7.282, 6.014], [8.901, 2.158, 6.599], [7.871, 10.152, 0.832], [2.826, 6.283, 8.802], [7.576, 8.994, 9.261], [10.063, 9.488, 10.313], [0.664, 3.54, 5.714], [2.502, 3.735, 10.266], [2.851, 7.856, 0.141], [5.442, 5.197, 5.277], [6.576, 4.434, 2.138], [3.641, 9.102, 8.611], [1.535, 9.882, 1.927], [8.28, 0.63, 8.828], [5.714, 10.747, 8.636], [10.367, 1.464, 10.868], [10.192, 6.563, 3.885], [9.581, 3.918, 4.126], [10.83, 3.894, 9.705], [0.938, 4.057, 2.629], [9.065, 1.236, 3.971], [1.485, 10.082, 10.009], [4.213, 3.175, 1.459], [1.745, 1.45, 0.882], [7.062, 4.854, 8.225], [5.741, 6.895, 3.32], [7.103, 7.263, 1.015], [0.677, 1.47, 8.268], [9.071, 4.626, 0.828], [10.21, 10.633, 2.339], [3.33, 3.746, 3.982], [3.32, 3.651, 7.022], [1.294, 5.748, 0.548], [5.224, 0.958, 0.523], [5.796, 2.996, 4.029], [5.649, 9.394, 5.341], [8.256, 8.793, 3.457], [0.91, 6.235, 6.115]]}}, "structure_relaxed_by_dft": {"cubic_cell_side_angstrom": 10.947, "positions_angstrom": {"Hf": [[5.126, 7.713, 1.286], [1.164, 2.225, 9.975], [8.16, 10.695, 2.841], [5.505, 8.597, 8.977], [4.412, 2.571, 10.385], [2.367, 2.609, 2.52], [9.292, 8.223, 5.112], [6.817, 0.215, 10.243], [0.508, 5.045, 4.338], [4.332, 2.788, 5.578], [5.778, 7.391, 5.316], [10.407, 1.978, 5.305], [4.906, 4.887, 3.202], [3.178, 5.66, 10.681], [0.096, 10.664, 0.515], [5.836, 1.962, 2.292], [10.42, 5.71, 10.637], [1.999, 7.799, 5.544], [8.469, 8.362, 10.9], [0.891, 10.525, 3.829], [8.312, 6.47, 7.721], [1.852, 8.129, 9.17], [4.428, 10.389, 4.032]], "La": [[3.372, 10.394, 0.47], [8.74, 2.86, 8.812], [2.589, 0.103, 7.499], [6.799, 0.36, 6.592], [9.769, 2.668, 2.039], [4.754, 5.369, 7.668], [10.011, 10.142, 7.875], [1.148, 7.486, 2.071], [1.056, 4.705, 7.689], [7.637, 3.984, 5.577], [8.267, 6.173, 2.726], [6.823, 5.043, 10.694]], "O": [[7.816, 6.66, 5.406], [4.132, 5.912, 1.543], [6.044, 2.628, 6.623], [0.28, 6.839, 9.169], [9.422, 4.889, 7.261], [2.051, 6.539, 3.867], [8.594, 6.511, 9.743], [5.461, 9.337, 10.913], [3.732, 1.032, 2.937], [2.597, 9.692, 4.663], [0.88, 1.61, 3.573], [0.225, 8.759, 4.52], [1.387, 8.88, 7.294], [6.279, 7.376, 7.419], [9.883, 7.22, 1.056], [0.402, 0.273, 5.767], [4.336, 9.148, 2.443], [5.154, 6.896, 10.13], [6.264, 0.304, 3.478], [4.744, 4.466, 9.864], [6.515, 2.414, 9.974], [8.652, 10.015, 5.899], [7.682, 1.583, 1.649], [3.138, 1.311, 9.504], [4.141, 0.807, 5.741], [9.541, 7.931, 7.109], [3.865, 7.282, 6.012], [8.881, 2.132, 6.603], [7.845, 10.097, 0.861], [2.785, 6.266, 8.767], [7.531, 9.015, 9.269], [10.044, 9.429, 10.295], [0.698, 3.523, 5.685], [2.497, 3.705, 10.308], [2.842, 7.847, 0.143], [5.416, 5.182, 5.266], [6.556, 4.391, 2.151], [3.615, 9.078, 8.608], [1.514, 9.842, 1.92], [8.245, 0.608, 8.807], [5.669, 10.723, 8.61], [10.308, 1.459, 10.78], [10.186, 6.552, 3.855], [9.584, 3.914, 4.115], [10.824, 3.891, 9.67], [0.939, 4.055, 2.576], [9.014, 1.267, 3.976], [1.463, 10.088, 9.952], [4.207, 3.17, 1.463], [1.676, 1.426, 0.894], [7.036, 4.851, 8.195], [5.71, 6.874, 3.303], [7.071, 7.225, 1.008], [0.673, 1.501, 8.196], [9.033, 4.568, 0.78], [10.176, 10.659, 2.345], [3.284, 3.745, 3.987], [3.312, 3.627, 7.051], [1.281, 5.753, 0.516], [5.21, 0.956, 0.533], [5.737, 2.99, 4.02], [5.65, 9.374, 5.316], [8.235, 8.744, 3.44], [0.892, 6.226, 6.073]]}}, "run_times": ["melt and quench on the learned potential PET-MAD-S 1.6, 6 runs (96 to 104 atoms): 4,914 to 8,877 s each on 4 vCPUs (AMD EPYC, Intel Xeon).", "r²SCAN+rVV10 relaxation in VASP, 6 runs (96 to 104 atoms): 467 to 5,344 s each on 16 vCPUs (AMD EPYC, Intel Xeon).", "r²SCAN response to a field in VASP, 4 runs (96 to 104 atoms): 1,469 to 3,725 s each on 16 vCPUs (AMD EPYC, Intel Xeon).", "r²SCAN response to a field in VASP (again, by damped steps, as the Born charges had missed their sum rule), 2 runs (96 atoms): 2,669 to 2,773 s each on 16 vCPUs (AMD EPYC, Intel Xeon).", "r²SCAN+rVV10 force constants in VASP, 4 runs (96 to 104 atoms): 794 to 1,694 s each on 16 vCPUs (AMD EPYC, Intel Xeon).", "r²SCAN+rVV10 elastic constants in VASP, 6 runs (96 to 104 atoms): 1,416 to 4,080 s each on 16 vCPUs (AMD EPYC, Intel Xeon).", "HSE06 levels in VASP, 4 runs (96 to 104 atoms): 280 to 495 s each on 16 vCPUs (AMD EPYC, Intel Xeon).", "r²SCAN optical spectrum in VASP, 4 runs (96 to 104 atoms): 707 to 1,471 s each on 16 vCPUs (AMD EPYC, Intel Xeon)."]}